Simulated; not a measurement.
{"step": "Hf(CH3O)(MeCp)2(CH3)* + H* → Hf(CH3O)(MeCp)(CH3)* + MeCpH*", "abbreviations": {"MeCpH": "1-methylcyclopentadiene, C6H8", "MeCp": "methylcyclopentadienyl, C6H7"}, "face": "HfN(100)", "about": "Part of a network of reactions for the thermal atomic layer deposition of HfN on itself. The slab was cut from the crystal at rev-vdW-DF2's lattice (a = 4.529 Å), and is 6.9 Å thick, with its lowest 50% of atoms held and Hf and N outermost. In rev-vdW-DF2 it had the lowest surface energy of 6 endings with the film's own formula, of 6 low-index faces that aren't polar, each in its smallest cell. In rev-vdW-DF2's tests of this slab with Cl, CO and an adatom, a finer k-mesh than the energies' moved an energy of adsorption by up to 0.02 eV (1.1%), a wider cell (where the site was the same) by 0.01 eV (0.6%), and more held layers by 0.07 eV (3.0%), where the percentages are of those energies' mean size. Its low work function can bring the program's warning of density in the vacuum, but 7.5 Å more vacuum moved the energies of NH₃, NH₂ and Br by at most 0.001 eV (0.1% of their binding). Vibrations are taken on a rigid slab, so by the reduced mass the stretch of a bond to one of its N, other than H's, can be a quarter or more too low.", "method": "Plane-wave PAW DFT in our DFT code. rev-vdW-DF2 made the structures and vibrations, from starts that learned potentials proposed, and r²SCAN+rVV10, optB88-vdW and RPBE are single points on those structures. optB88-vdW is close kin to rev-vdW-DF2, so their agreement shows little, and RPBE has no dispersion, so it binds large fragments too weakly. A star marks what is adsorbed. Each fragment is alone in its cell on a clean face, where a film that grows is crowded and rough. Energies are electronic, with no zero-point energy unless they say so. The slab is Hf60N60, with its lowest 60 atoms held, in a cell of 1.54 nm² by 27.5 Å, with a dipole correction. Its k-mesh is 2×2 shifted for structures and 3×3 shifted for energies, which are extrapolated from a Gaussian smearing of 0.2 eV. Each energy had a search for lower electronic states. rev-vdW-DF2's also tested for a magnet, and the other methods have spin only where it found one. Reactants and products are each at their lowest found, and apart, from runs that aren't among those timed here. For a metal complex that any cycle doses, a whole silane, H2, O2, O3 and N2O, that is only among the forms in which it lands from the gas.", "search": "The learned potential PET-MAD began 64 scans, and refined the lowest. Another learned potential climbed from 32 copies of the lowest tops.", "known_errors": ["Against 9 binding energies of H, O and small molecules on Ru, Rh and Ir, derived from measurements, the mean absolute error was 0.33 eV (29% of the mean size) in rev-vdW-DF2, 0.49 (43%) in r²SCAN+rVV10, 0.33 (29%) in optB88-vdW and 0.29 (25%) in RPBE. In rev-vdW-DF2, all of them were too strong. RPBE's error is mostly that of NH₃ and two alkanes, which it binds too weakly or not at all. In rev-vdW-DF2, 7 differences between them of over 0.2 eV (0.61 on average) were 25% off, and 100% had the right sign. So rev-vdW-DF2 missed our pass mark (0.2 eV and 25%, with differences under 50% off and 85% right in sign). Trends between faces are barely tested. No measured case had a halogen, a precursor or a large ligand, or was on Mo or a compound.", "In all 26 whole reactions that were checked against tabulated enthalpies (of metal halides, carbonyls and RuO₄), all four methods put the way from the gaseous precursor to the film too far uphill, by a mean 1.6 to 1.9 eV a molecule (47% to 57% of the mean size). Their spread doesn't show this error, and how it's shared among the steps is unknown.", "A random 162 steps were searched again on PET-MAD alone, about three times as hard and from another seed. In rev-vdW-DF2 its top was over 0.1 eV lower (about 14% of a typical barrier) in 24, and that much higher in 11. Only 10 of the lower ones were converged saddles that lead to the products, and those were at most 0.5 eV lower.", "As a test of the program alone, VASP made r²SCAN+rVV10 single points on the same structures for 1099 steps of smaller fragments without spin. Its barriers differed from our DFT code's by a mean 0.004 eV (0.6% of their mean size), and by at most 0.03."], "outcome": "Its barrier is unknown, which doesn't show that the step is slow. DFT converged no saddle on the lowest proposed path, and gave no sound estimate of its top.", "reaction_energy_eV": {"rev-vdW-DF2": -0.26, "r²SCAN+rVV10": -0.31, "optB88-vdW": -0.26, "RPBE": -0.29, "range": "0.05 eV, 18% of their mean size (0.05 eV without RPBE)", "signs": "agree"}, "notes": ["Whatever has over nine atoms other than H is in a wider cell than the rest. Each energy is taken against its own cell's clean slab."], "run_times": ["a search for a fragment's poses with the learned potential PET-MAD (156 atoms): 1,834 s on 16 vCPUs (AMD EPYC).", "a search for a step's saddles with the learned potential PET-MAD (157 atoms): 10,693 s on 16 vCPUs (Intel Xeon).", "rev-vdW-DF2 search for a saddle and its ends in our DFT code, with the learned potential PET-MAD choosing the steps (157 atoms): 37,173 s on 16 vCPUs (AMD EPYC).", "rev-vdW-DF2 relaxation of a slab in our DFT code (120 atoms): 125 s on 16 vCPUs (AMD EPYC).", "a run of our DFT code that needed more memory (120 atoms): 345 s on 16 vCPUs (AMD EPYC).", "rev-vdW-DF2 single point on a slab in our DFT code, with a search for lower electronic states (120 atoms): 1,102 s on 32 vCPUs (Intel Xeon).", "r²SCAN+rVV10 single point on a slab in our DFT code, with a search for lower electronic states (120 atoms): 994 s on 16 vCPUs (Intel Xeon).", "optB88-vdW single point on a slab in our DFT code, with a search for lower electronic states (120 atoms): 323 s on 16 vCPUs (Intel Xeon).", "RPBE single point on a slab in our DFT code, with a search for lower electronic states (120 atoms): 226 s on 16 vCPUs (Intel Xeon).", "rev-vdW-DF2 single point on a slab in our DFT code, with a search for lower electronic states (120 atoms): 122 s on 16 vCPUs (AMD EPYC).", "searches for saddles and their ends with a learned potential, and not DFT (157 atoms): 45 s on one shared H100.", "rev-vdW-DF2 relaxation of a held top in our DFT code, with the learned potential PET-MAD choosing the steps (157 atoms): 1,069 s on 16 vCPUs (Intel Xeon)."]}